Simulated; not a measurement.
{"formula": "Y5AsP4", "space_group": "Immm", "property": "plasma frequency and Fermi velocity", "method": {"name": "r²SCAN", "program": "The DFT code and BoltzTraP2 26.3.1", "known_error": "In our tests on 28 metals, its plasma frequencies missed the measured ones by 13% in the median and were mostly too high, most of all in the magnets Fe and FeSn, at 1.7 and 2.6 times the measured."}, "notes": ["BoltzTraP2 interpolated the bands from 410 irreducible k-points. The sums over the Fermi surface are at 300 K, without spin–orbit coupling. The plasma frequency is Drude's, unscreened. All electrons are taken to have one mean free path λ, which isn't calculated. Correlations that make electrons heavier are left out."], "values": {"plasma_frequency_eV": 1.69, "rms_fermi_velocity_1e5_m_per_s": 5.85, "resistivity_times_mean_free_path_1e-16_ohm_m2": 103, "lowest_plasma_frequency_eV": 1.66, "highest_plasma_frequency_eV": 1.71, "resistivity_times_mean_free_path_along_best_axis_1e-16_ohm_m2": 101, "resistivity_times_mean_free_path_along_worst_axis_1e-16_ohm_m2": 105}, "structure": {"cell": {"a": 4.037, "b": 5.712, "c": 20.196}, "sites": [["Y", "2a", 0, 0, 0], ["Y", "4i", 0, 0, 0.1996], ["Y", "4i", 0, 0, 0.3974], ["As", "2d", 0.5, 0, 0.5], ["P", "4j", 0.5, 0, 0.1003], ["P", "4j", 0.5, 0, 0.2991]], "relaxed_in": "r²SCAN", "starting_structure": "a calculated one from the Alexandria database"}, "ground_state": {"method": "r²SCAN", "program": "dft", "energy_above_hull_meV_per_atom": 3, "magnetic_order": "none"}, "notes_on_the_results": {"notes": ["The plasma frequency is 1.71 eV along b, 1.69 along a and 1.66 along c, with a root mean square of 1.69. On their own k-mesh, these sums have 0.074 states per eV and atom at the Fermi level.", "The resistivity times λ is 101 × 10⁻¹⁶ Ω m² along b, 102 along a and 105 along c, with a harmonic mean of 103."]}, "run_times": {"this_property": ["r²SCAN single point with band energies, 5 runs (10 atoms, 240 k-points): from 8 s (bands at 65 k-points) to 16 s (bands at 410 k-points) on 16 vCPUs (AMD EPYC), summing to 59 s.", "BoltzTraP2, band interpolation and Boltzmann transport, 3 runs (10 atoms, 5 bands): from 4 s (65 irreducible k-points) to 4 s (410 irreducible k-points) on 4 vCPUs (AMD EPYC), summing to 12 s.", "Together these used 17 vCPU-minutes."]}}